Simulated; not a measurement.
{"formula": "MgMn5Br12", "space_group": "C2/m", "property": "effective masses", "method": {"name": "r²SCAN+U+rVV10 without spin–orbit coupling or phonons, as the bare bands' conductivity masses, averaged over each edge's carriers at 300 K", "program": "The DFT code and BoltzTraP2 26.3.1", "known_error": "We have no test on magnets, whose masses depend strongly on the functional and the U."}, "notes": ["The layers lie in the ab plane.", "A carrier's mass is the harmonic mean over directions.", "The distance to the next band is the least at one k-point, among the states within 0.1 eV of the edge.", "A density-of-states mass is that of one band with both spins which would hold as many carriers.", "Spin–orbit coupling splits a degenerate valence top, and can make the holes' density-of-states mass lighter.", "The moments are held in their order, which a real crystal may have lost at 300 K. Another order, even of nearly the same energy, can halve or double a heavy mass.", "Values are capped at 50 mₑ. A heavier mass is only rough, and the interpolation's noise can make it far too light.", "The calculated cell is nearly 3 copies of a smaller one. That folds the bands, so the next band can be the same one, brought from another wavevector.", "These masses can depend strongly on the U, and with the same U two codes differed by a quarter in one of our tests. Real carriers in such a crystal may hop as small polarons, which are left out.", "The remaining notes are on the crystal's structure and ground state.", "In our tests on five chlorides and bromides, the gap in r²SCAN with a U was up to 1.5 eV too narrow.", "r²SCAN+U+rVV10 can choose the wrong magnetic order, or give one to a crystal that really has none."], "caution": "The crystal's structure or ground state is in some doubt; see the notes after the results.", "values": {"electron_mass_mₑ": 1.6, "electron_masses_by_direction_mₑ": {"along b": 1.0, "along a": 1.1, "normal to the ab plane": "over 50"}, "electron_mass_within_layers_mₑ": 1.1, "electron_density_of_states_mass_mₑ": 3.6, "effective_density_of_conduction_states_at_300_K_per_cm3": 1.7e+20, "distance_to_the_next_conduction_band_of_its_spin_eV": 0.03, "distance_to_the_conduction_bottom_of_the_other_spin_eV": 0.22, "hole_mass_mₑ": 2.3, "hole_masses_by_direction_mₑ": {"along a": 1.6, "along b": 1.6, "normal to the ab plane": "over 50"}, "hole_mass_within_layers_mₑ": 1.6, "hole_density_of_states_mass_mₑ": 3.1, "effective_density_of_valence_states_at_300_K_per_cm3": 1.4e+20, "distance_to_the_next_valence_band_of_its_spin_eV": 0.0, "distance_to_the_valence_top_of_the_other_spin_eV": 0.14}, "structure": {"cell": {"a": 6.678, "b": 11.568, "c": 12.71, "beta": 100.08}, "sites": [["Mg", "2a", 0, 0, 0], ["Mn", "2d", 0, 0.5, 0.5], ["Mn", "4g", 0, 0.3333, 0], ["Mn", "4h", 0, 0.1667, 0.5], ["Br", "4i", 0.2072, 0, 0.6214], ["Br", "4i", 0.3709, 0, 0.1206], ["Br", "8j", 0.1252, 0.1654, 0.8794], ["Br", "8j", 0.2071, 0.3333, 0.6214]], "relaxed_in": "r²SCAN+U+rVV10 (U = 1.7 eV on Mn)", "starting_structure": "a guess, made by putting other elements into another crystal's structure, and relaxing or resizing it with learned potentials"}, "ground_state": {"method": "r²SCAN+U+rVV10", "program": "dft", "energy_above_hull_meV_per_atom": 0, "magnetic_order": "ferrimagnetic", "kind_of_order_is_decided_in_this_method": false}, "notes_on_the_results": {"notes": ["Electrons: 1.02 mₑ along b, 1.08 along a and 660 normal to the ab plane, with a harmonic mean of 1.57. Within the layers the mass runs from 1.02 mₑ along b to 1.08 along a, with a harmonic mean of 1.05. Their density-of-states mass, that of one band with both spins which would hold as many carriers as all their valleys do, is 3.60 mₑ. At the edge's own wavevector, the next band of its spin lies 0.54 eV higher. Among the states within 0.1 eV of the edge, that vertical distance falls to about 0.03 eV. The other spin's edge lies about 0.22 eV higher.", "Holes: 1.56 mₑ along a, 1.57 along b and 1400 normal to the ab plane, with a harmonic mean of 2.35. Within the layers the harmonic mean is 1.57. Their density-of-states mass, that of one band with both spins which would hold as many carriers as all their valleys do, is 3.14 mₑ. Two bands of one spin meet at the edge, to within 5 meV. The other spin's edge lies about 0.14 eV lower.", "The remaining notes are on the crystal's structure and ground state.", "The magnetic order is undecided, since the lowest states are too close to rank with confidence.", "The gap depends on the order: in r²SCAN+U+rVV10 and on the same k-points, another state, with opposed spins and no net moment, has a gap that is 0.38 eV wider."]}, "run_times": {"this_property": ["r²SCAN+U+rVV10 single point with band energies, 6 runs (18 atoms, 96 k-points, spin-polarised): from 32 s (bands at 39 k-points) to 2.0 min (bands at 320 k-points) on 16 vCPUs, summing to 7.8 min.", "BoltzTraP2, band interpolation and Boltzmann transport (18 atoms, 16 bands, 794 irreducible k-points): 36 s on 4 vCPUs (AMD EPYC).", "Together these used 2.1 vCPU-hours."]}}